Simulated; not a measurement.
{"formula": "TlPrMo2O8", "space_group": "Pbcn", "property": "orbital make-up of the electronic states", "method": {"name": "r²SCAN, with Löwdin's projections of the states", "program": "our DFT code", "known_error": "In our tests on 61 crystals, our DFT code and VASP agreed within 0.05 eV on a centre and 1 point on a share nine times in ten, but another choice of orbitals often changes a share by 10 to 60% of itself, and typically moves a centre by 0.1 eV, or by 0.3 for an early metal's d and 0.7 for a metal's p."}, "notes": ["Our DFT code projects the states on free atoms' orbitals, made orthogonal by Löwdin's method, and our own script averages over energy, so counts and shares are approximate.", "A shell's centre is the mean energy of the middle 80% of its filled states, over all its element's atoms, and its marks are the means around their 10% and 90% points. Its count includes its share of the bonds, so a formally empty shell has one too.", "What a shell has below the lowest energy that is counted, as in the 2s bands of N, O and F, is left out, so its count can be short.", "Energies are from the valence-band top, and states are counted down to −12 eV, or −17 for Tl 6s. A shell may have gaps between its marks, so its centre is a mean and needn't be a level. Weight in a distant band can pull a mark far out, and the centre too.", "The shares of the highest filled and the lowest empty state are means over any states that are degenerate with them. Those within 0.3 eV can differ, since a flatter band nearby can outweigh that state.", "The rest of the states lies in shells that aren't named, such as most elements' outer s, or in no orbital, as between the atoms. Most metals' empty p shells aren't projected on, so their neighbours' counts and shares take in part of that weight.", "The d shell of Pr is wide enough to take in part of the neighbours' states, so its weight in the filled states can be too high.", "These states are calculated without spin–orbit coupling, which would split Tl 6p.", "The remaining notes are on the crystal's structure and ground state.", "Pr is calculated as trivalent, with its 4f electrons held in the core, so their moment and levels are left out. Its PAW file is pslibrary's, regenerated with an added f projector that was set by agreement with VASP.", "Pr's filled 4f level can really lie above the anions' bands, and narrow the gap greatly.", "The gap in r²SCAN is usually too narrow, unless a real 4f level lies inside it.", "The ground state's values with spin–orbit coupling are our DFT code's without it, plus the changes that VASP finds in r²SCAN, since our DFT code can't add it with our PAW files that hold 4f electrons in the core."], "structure": {"cell": {"a": 5.204, "b": 18.63, "c": 8.302}, "sites": [["Tl", "4c", 0, 0.2323, 0.25], ["Pr", "4c", 0, 0.9915, 0.25], ["Mo", "8d", 0.0167, 0.3966, 0.5209], ["O", "8d", 0.1096, 0.3109, 0.9702], ["O", "8d", 0.2148, 0.3977, 0.3486], ["O", "8d", 0.2338, 0.407, 0.6866], ["O", "8d", 0.2447, 0.4618, 0.001]], "relaxed_in": "r²SCAN", "starting_structure": "a calculated one from the Materials Project"}, "values": {"filled_shells": {"Tl 6s": {"electrons_per_atom": 1.9, "centre_eV": -1.91, "lower_mark_eV": -4.7, "upper_mark_eV": -0.1}, "Tl 6p": {"electrons_per_atom": 0.4, "centre_eV": -2.75, "lower_mark_eV": -4.5, "upper_mark_eV": -0.9}, "Pr 5d": {"electrons_per_atom": 1.1, "centre_eV": -3.08, "lower_mark_eV": -4.6, "upper_mark_eV": -1.2}, "Mo 4d": {"electrons_per_atom": 3.4, "centre_eV": -3.99, "lower_mark_eV": -4.7, "upper_mark_eV": -2.8}, "O 2p": {"electrons_per_atom": 4.7, "centre_eV": -2.27, "lower_mark_eV": -4.4, "upper_mark_eV": -0.7}}, "shares_within_0.3_eV_of_the_valence_band_top_percent": {"O 2p": 58, "Tl 6s": 34, "Mo 4d": 3, "Tl 6p": 1, "the rest": 3}, "shares_within_0.3_eV_of_the_conduction_band_bottom_percent": {"Mo 4d": 56, "O 2p": 27, "Pr 5d": 8, "Tl 6p": 5, "the rest": 4}, "shares_of_the_highest_filled_state_percent": {"O 2p": 57, "Tl 6s": 38, "Mo 4d": 3, "the rest": 2}, "shares_of_the_lowest_empty_state_percent": {"Mo 4d": 55, "O 2p": 22, "Pr 5d": 14, "Tl 6p": 5, "the rest": 4}}, "ground_state": {"method": "r²SCAN", "program": "our DFT code", "energy_above_hull_meV_per_atom": 0, "magnetic_order_without_4f_moments": "none"}, "run_times": {"this_property": ["Our DFT code, r²SCAN single point with density of states (48 atoms, 45 k-points, 231-point k-mesh for the density of states): 1.8 min on 16 vCPUs (AMD EPYC)."]}}